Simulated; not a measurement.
{"stack_from_the_bottom_up": "Rh(111) | about 7.5 F atoms per nm² | Rh(111)", "subject": "The electrical resistance and the adhesion of a join that holds foreign atoms, such as an etch, a precursor or the air leaves, as at the floor of a via in a chip's wiring.", "series": ["Conductors on both sides of about 7.5 F atoms per nm² (what changes is the conductor)", "F between two crystals of Rh(111) (what changes is its amount)", "About 7.5 foreign atoms per nm² between two crystals of Rh(111) (what changes is their element)"], "method": {"structure": "Plane-wave PAW r²SCAN in our DFT code, at 0 K, with a smooth cutoff centred on 570 eV and no spin–orbit coupling. The slab has 91 atoms and 56 Å², with vacuum beyond it and a dipole correction. Its crystals share one plane lattice, at which each bulk was relaxed along the normal. Each lead's outer planes keep that bulk's spacing, and the upper ones move as one block. The rest was relaxed with 16 k-points in the plane and 0.2 eV of Gaussian smearing, without spin.", "search": "The learned potentials PET-MAD-XS and PET-MAD proposed forms, in 1,080 relaxations and short anneals. Those varied each crystal's translation and twin, the foreign atoms' places, and the number of each lead's atoms at its face (by whole formula units), which come from or go to its bulk. 2 of 4 independent searches ended within 0.01 J/m² of PET-MAD's lowest. r²SCAN relaxed 13 forms, and the lowest that kept both leads' crystals whole is given, whose start PET-MAD had put 0.02 J/m² over its own. The faces, their orientation and the repeat were chosen, and the foreign atoms were kept at the join and from forming a gas's molecules, so their loss wasn't tried.", "resistance": "Landauer transmission at zero bias between two semi-infinite perfect crystals, from plane-wave PAW DFT in our DFT code, in r²SCAN, PBEsol and LAK (the meta-GGA of Lebeda, Aschebrock and Kümmel), all on one structure. The junction's potential comes from a slab of 181 atoms, with about 15 Å or more of each crystal, k-points that span 38 Å or more, a Gaussian smearing of 0.1 eV and no search for lower electronic states. Each crystal's potential comes from a bulk run of its own. The plane waves fade out smoothly around 570 eV in r²SCAN, 510 eV in PBEsol and 570 eV in LAK. The conductance per area, G, is averaged over the electrons' energies at 300 K, with the atoms at rest, and is summed over 100 inequivalent k-points in r²SCAN, on a fixed mesh of 14×14. With G₁ and G₂ the perfect crystals' ballistic conductances, the specific resistance is 1/G − (1/G₁ + 1/G₂)/2, a formula that takes the arriving electrons' directions to be randomised. 1 fΩ m² is 10⁻¹⁵ Ω m².", "adhesion": "The work of separation is the least that was found for a cut at the join, with the foreign atoms free to take any place on either face, so a fast crack may need more. The leads' atoms only relax after each such move, though that can rebuild a face. None comes from or goes to the bulk on parting, so the faces keep any vacancies of the join. The potentials relaxed 696 partings, and r²SCAN their best 6. Those came from two independent searches, whose works differed by 0.01 J/m² (0.6%). They tried other places for the foreign atoms only in cuts that ran among them or within about a plane of the nearest, though then from any depth, and only relaxed the other cuts. Each half keeps the stack's plane lattice, and was shaken and relaxed by r²SCAN, with no other search for reconstructions. The energies are single points with 28 k-points and 0.15 eV of smearing, extrapolated to none, each with a search for lower electronic states, which tries other magnetic orders in r²SCAN only. PBEsol and RPBE use r²SCAN's structures, scaled evenly to their own mean volume of the two leads."}, "checks_and_errors": {"resistance": "This method missed its lab check. On sharp joins of 27 pairs of elemental metals, the main method differed from the resistances measured in cold, mostly sputtered multilayers by a factor of 1.8 on average, with 16 too high, and several off by over threefold. A magnet counted by a quarter of the sum of its two spins' resistances. Without the 4 pairs that mix most in those samples the mean factor was 1.6. Where two pairs' measurements differ by over 75%, it ordered them rightly 83% of the time. Through a layer of h-BN it was many orders of magnitude under the one measurement, whose transferred sheet may not have been in clean contact. We found no usable measurement for a conducting liner, a residue or a compound's join. As a second code, SIESTA with TBtrans repeated 88 of our smaller junctions in PBEsol, on the same structures and by the same formula. Of those, 53 had a liner or residue, and 81 were drawn at random. It gave no result on 2 more. It hadn't finished 2 more. Our DFT code's whole resistance differed from SIESTA's by a median 1.9%, and by at most 17%.", "adhesion": "Works of adhesion missed our lab check, on 12 similar pairs, nearly all with Cu. Clean cells at 0 K differed from the measurements, most of which were made hot, by 99% of their size on average (10 too high).", "our_tests_of_these_stacks": "In 12 stacks, longer leads with refined k-points moved the resistance by under 4%, but by 9% through graphene. In eight, denser k-points moved the work by under 1%. The structure is far less sure. Nearly tied forms have differed twofold in resistance. In ten such joins a repeat of 1.6 to 2 times the area, with nearly the same amount, changed the resistance by a median 11% and by up to 33%. It changed the work by a median 11% and by up to 43%, except that the weakest join's doubled. Those changes include any misses of the searches. In 12 drawn at random, a search of twice the effort from another seed ended over 0.01 J/m² lower twice and higher twice, by up to 0.09 J/m² (about 4% of a typical work). ", "limits": "A join with foreign atoms is in the lowest form that was found with the conductors' faces free to rearrange, and not as a process would leave it. Leads of one conductor are aligned or twinned, so their clean join has no ordinary grain boundary and little or no resistance, whereas two conductors' has its own. The repeat is too small for wide islands. Semilocal functionals can make an oxide or a halide conduct too well."}, "layers_in_r²SCAN": {"lower Rh": {"crystal": "fcc", "surface_cells": 9, "principal_strains_in_the_plane_percent": [0.0, 0.0], "strain_along_the_normal_percent": 0.0}, "F": {"atoms": {"F": 4}, "atoms_per_nm2": 7.1, "range_of_their_heights_A": 0.52}, "upper Rh": {"crystal": "fcc", "surface_cells": 9, "principal_strains_in_the_plane_percent": [0.0, 0.0], "strain_along_the_normal_percent": 0.0, "least_angle_between_its_closest_rows_and_those_of_the_crystal_below_deg": 0, "orientation": "the lower lead's"}, "the_conductor's_atoms_at_the_join_beyond_two_perfect_faces": -3}, "resistance": {"by_method": {"r²SCAN": {"specific_resistance_fOhm_m2": 0.409, "conductance_per_fOhm_m2": 1.15, "perfect_crystal's_ballistic_conductance_per_fOhm_m2": 2.17, "percent_of_channels_reflected": 47.0, "change_in_the_resistance_on_every_other_k_point_percent": 1.4}, "PBEsol": {"specific_resistance_fOhm_m2": 0.397, "conductance_per_fOhm_m2": 1.164, "perfect_crystal's_ballistic_conductance_per_fOhm_m2": 2.17, "percent_of_channels_reflected": 46.3, "change_in_the_resistance_on_every_other_k_point_percent": 1.2}, "LAK": {"specific_resistance_fOhm_m2": 0.41, "conductance_per_fOhm_m2": 1.161, "perfect_crystal's_ballistic_conductance_per_fOhm_m2": 2.22, "percent_of_channels_reflected": 47.6, "change_in_the_resistance_on_every_other_k_point_percent": 0.7}}, "range_across_methods_as_percent_of_their_mean": 3.2, "what_it_adds_to_a_via_of_10_by_10_nm_in_r²SCAN_ohm": 4.09}, "adhesion": {"the weakest cut": {"work_of_separation_J_m2": {"r²SCAN": 2.29, "PBEsol": 2.48, "RPBE": 1.4}, "F_atoms_on_each_half": {"lower": 4, "upper": 0}, "outer_layers_of_each_relaxed_half_ending_at_its_face": {"lower": "9 Rh / 6 Rh / 4 F", "upper": "9 Rh / 9 Rh"}, "work_functions_of_the_parted_faces_in_r²SCAN_eV": {"lower half": 6.65, "upper half": 5.14}}}, "other_low_forms": [{"upper_lead's_orientation": "turned by 180° about the normal from the given form's", "r²SCAN_energy_over_the_given_form_J_m2": 0.001, "the_conductor's_atoms_at_the_join_beyond_two_perfect_faces": -5, "r²SCAN_specific_resistance_fOhm_m2": 0.568, "spin": "Unlike the given form's, its transmission has moments of up to 0.7 μB.", "doubts": ["Some of these results are doubtful; see the notes after them."], "notes_on_the_results": {"doubts": ["In r²SCAN: the program warned of uncompensated moments."]}}, {"upper_lead's_orientation": "turned by 180° about the normal from the given form's", "r²SCAN_energy_over_the_given_form_J_m2": 0.007, "the_conductor's_atoms_at_the_join_beyond_two_perfect_faces": -5, "r²SCAN_specific_resistance_fOhm_m2": 0.619, "spin": "Unlike the given form's, its transmission has moments of up to 0.7 μB."}], "with_copper_for_comparison": {"Cu(111) | about 7.5 F atoms per nm² | Cu(111)": {"specific_resistance_fOhm_m2": {"r²SCAN": 1.11, "PBEsol": 1.05, "LAK": 1.14}, "work_of_separation_J_m2": {"r²SCAN": 1.47, "PBEsol": 1.47, "RPBE": 0.62}, "notes": ["On parting, 1 Cu of the leads moved by over 1 Å (up to 2.7), and the work includes whatever that rebuilding gains."]}}, "bonds_and_charges_in_r²SCAN": {"F": {"its_atoms": {"F": {"atoms": 4, "mean_bader_charge_e": -0.63, "mean_hirshfeld_moment_muB": 0.0}}, "their_neighbours": {"F-F": {"shortest_A": 2.22}, "F-Rh": {"shortest_A": 2.02, "within_2.39_A": {"for_each_atom": 2.0, "mean_A": 2.07}}}, "the_leads'_atoms_within_its_range_of_heights": {"Rh": {"atoms": 6, "mean_bader_charge_e": 0.21, "mean_hirshfeld_moment_muB": 0.04}}, "the_leads'_atoms_that_it_touches_beyond_that_range": {"Rh": {"atoms": 3, "mean_bader_charge_e": 0.21, "mean_hirshfeld_moment_muB": 0.09}}}, "the leads' deeper relaxed planes": {"lower Rh": {"Rh": {"atoms": 15, "mean_bader_charge_e": 0.01, "mean_hirshfeld_moment_muB": 0.09}}, "upper Rh": {"Rh": {"atoms": 18, "mean_bader_charge_e": 0.01, "mean_hirshfeld_moment_muB": -0.05}}}, "net_bader_charge_e_per_nm2": {"F": -4.5}}, "notes": ["From the bottom up, the repeat's layers of atoms around the F are 9 Rh / 9 Rh / 6 Rh + 4 F / 9 Rh / 9 Rh, with 2.2, 2.2, 2.3 and 2.2 Å between their mean heights. The plane there that the fewest bonds between the leads' atoms cross has 56% as many as in the lower crystal, counting a bond as fading from 2.77 to 3.09 Å.", "r²SCAN found moments of up to 0.4 μB in the stack, 1.3 μB in the lower half and 0.4 μB in the upper half, counting the slab's far faces.", "RPBE found moments of up to 0.7 μB in the lower half, counting the slab's far faces."], "structure": {"about": "The relaxed slab. Its first 18 atoms and its next 18 are perfect crystal, which the lower and the upper lead continue.", "cell_A": [[8.0627, 0.0, 0.0], [-4.0313, 6.9825, 0.0], [0.0, 0.0, 33.0]], "atoms_A": [["Rh", 2.688, 3.103, 8.694], ["Rh", 1.344, 5.431, 8.694], ["Rh", 4.031, 0.776, 8.694], ["Rh", 5.375, 3.103, 8.694], ["Rh", 4.031, 5.431, 8.694], ["Rh", 6.719, 0.776, 8.694], ["Rh", 0.0, 3.103, 8.694], ["Rh", -1.344, 5.431, 8.694], ["Rh", 1.344, 0.776, 8.694], ["Rh", 1.344, 3.879, 6.5], ["Rh", 0.0, 6.207, 6.5], ["Rh", 2.688, 1.552, 6.5], ["Rh", 4.031, 3.879, 6.5], ["Rh", 2.688, 6.207, 6.5], ["Rh", 5.375, 1.552, 6.5], ["Rh", -1.344, 3.879, 6.5], ["Rh", -2.688, 6.207, 6.5], ["Rh", 0.0, 1.552, 6.5], ["Rh", 1.603, 6.837, 24.126], ["Rh", 4.291, 2.183, 24.126], ["Rh", 2.947, 4.51, 24.126], ["Rh", -3.772, 6.837, 24.126], ["Rh", -1.084, 2.183, 24.126], ["Rh", -2.428, 4.51, 24.126], ["Rh", -1.084, 6.837, 24.126], ["Rh", 1.603, 2.183, 24.126], ["Rh", 0.259, 4.51, 24.126], ["Rh", 2.947, 6.062, 26.321], ["Rh", 5.635, 1.407, 26.321], ["Rh", 4.291, 3.734, 26.321], ["Rh", -2.428, 6.062, 26.321], ["Rh", 0.259, 1.407, 26.321], ["Rh", -1.084, 3.734, 26.321], ["Rh", 0.259, 6.062, 26.321], ["Rh", 2.947, 1.407, 26.321], ["Rh", 1.603, 3.734, 26.321], ["Rh", 6.811, 0.68, 15.305], ["Rh", 0.129, 3.072, 15.306], ["Rh", 4.312, 0.593, 15.407], ["Rh", 1.535, 5.32, 15.295], ["Rh", 5.523, 3.019, 15.405], ["Rh", -1.045, 5.281, 15.406], ["Rh", 5.369, 1.557, 13.11], ["Rh", 3.994, 3.901, 13.03], ["Rh", 2.68, 6.213, 13.051], ["Rh", -0.02, 1.563, 13.016], ["Rh", -1.352, 3.883, 13.109], ["Rh", -2.717, 6.215, 12.98], ["Rh", 2.665, 1.574, 12.98], ["Rh", 1.334, 3.883, 13.051], ["Rh", -0.007, 6.211, 13.102], ["Rh", 4.037, 2.334, 10.867], ["Rh", 2.678, 4.661, 10.853], ["Rh", 5.363, 0.004, 10.862], ["Rh", -1.355, 2.334, 10.865], ["Rh", 5.372, 4.646, 10.867], ["Rh", 8.052, 0.004, 10.854], ["Rh", 1.336, 2.336, 10.854], ["Rh", -0.01, 4.664, 10.862], ["Rh", 2.682, 0.003, 10.878], ["Rh", 1.617, 2.2, 17.593], ["Rh", 0.275, 4.507, 17.547], ["Rh", -1.093, 6.84, 17.6], ["Rh", 4.282, 2.183, 17.599], ["Rh", 2.965, 4.499, 17.529], ["Rh", 1.612, 6.824, 17.547], ["Rh", -1.101, 2.191, 17.555], ["Rh", -2.434, 4.514, 17.599], ["Rh", -3.78, 6.817, 17.593], ["Rh", 2.943, 1.404, 19.76], ["Rh", 1.607, 3.731, 19.724], ["Rh", 0.268, 6.055, 19.766], ["Rh", 5.633, 1.402, 19.76], ["Rh", 4.291, 3.733, 19.757], ["Rh", 2.951, 6.059, 19.722], ["Rh", 0.254, 1.409, 19.748], ["Rh", -1.083, 3.735, 19.76], ["Rh", -2.428, 6.065, 19.76], ["Rh", 4.286, 0.632, 21.96], ["Rh", 2.947, 2.959, 21.961], ["Rh", 1.607, 5.284, 21.93], ["Rh", 6.978, 0.628, 21.935], ["Rh", 5.632, 2.96, 21.958], ["Rh", 4.29, 5.285, 21.961], ["Rh", 1.599, 0.633, 21.966], ["Rh", 0.263, 2.961, 21.935], ["Rh", -1.087, 5.29, 21.959], ["F", 0.771, 1.108, 15.526], ["F", -2.901, 5.967, 15.005], ["F", 3.691, 4.076, 15.163], ["F", 2.79, 1.857, 15.005]]}, "run_times": ["r²SCAN relaxation of a bulk crystal, in our DFT code (1 atoms): 7 s on 8 vCPUs (AMD EPYC).", "r²SCAN relaxation of the bulk crystals on their common plane lattice, in our DFT code (1 atoms): 12 s on 16 vCPUs (AMD EPYC).", "search for the stack's forms with the learned potentials PET-MAD-XS and PET-MAD, 4 runs (91 atoms): 1,333 to 2,195 s each on 16 vCPUs (AMD EPYC, Intel Xeon).", "r²SCAN relaxation of the stack, in our DFT code, 14 runs (89 to 92 atoms): 19 to 113 s each on one H200.", "r²SCAN single point of a strained bulk crystal, in our DFT code (1 atoms): 9 s on 16 vCPUs (Intel Xeon).", "r²SCAN relaxation of the stack, in our DFT code (89 atoms): 21 s on one H100.", "r²SCAN relaxation of the stack, in our DFT code, which ended unfinished (91 atoms): 116 s on one H200.", "r²SCAN single point, in our DFT code, 8 runs (45 to 91 atoms): 52 to 156 s each on one H200.", "search for the weakest cut with the learned potentials PET-MAD-XS and PET-MAD, 2 runs (91 atoms): 200 to 280 s each on 16 vCPUs (AMD EPYC).", "r²SCAN relaxation of one of the parted halves, in our DFT code, 4 runs (36 to 37 atoms): 82 to 108 s each on 16 vCPUs (AMD EPYC).", "r²SCAN relaxation of one of the parted halves, in our DFT code, 8 runs (45 to 55 atoms): 10 to 24 s each on one H200.", "r²SCAN relaxation of one of the parted halves, in our DFT code (46 atoms): 14 s on one H100.", "PBEsol relaxation of a bulk crystal, in our DFT code (1 atoms): 8 s on 16 vCPUs (AMD EPYC).", "PBEsol single point, in our DFT code, 3 runs (45 to 91 atoms): 15 to 29 s each on one H200.", "RPBE relaxation of a bulk crystal, in our DFT code (1 atoms): 7 s on 16 vCPUs (AMD EPYC).", "RPBE single point, in our DFT code, 3 runs (45 to 91 atoms): 20 to 33 s each on one H200.", "r²SCAN transmission in our DFT code, 3 runs (179 to 181 atoms): 106 to 277 s each on one H200.", "PBEsol transmission in our DFT code (181 atoms): 86 s on one H200.", "LAK transmission in our DFT code (181 atoms): 105 s on one H200."]}